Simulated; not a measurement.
{"formula": "Ba5RhAu2", "space_group": "Pbam", "property": "electric field gradients and quadrupole couplings", "method": {"name": "r²SCAN", "program": "dft", "known_error": "These runs use's own PAW data, which differ from the ground state's."}, "notes": ["The gradients are for atoms at rest. Vzz is the tensor's principal value of largest size. A coupling is the size of eQVzz/h, for the isotope's tabulated quadrupole moment Q (Stone, IAEA, INDC(NDS)-0833, 2021). A site's number counts its element's sites in the structure's order.", "Spin–orbit coupling is left out, which can move the gradients at and beside Au. In our tests it moved some heavy elements' by next to nothing, and Bi's in Bi₂Se₃ by over half."], "caution": "Some of these results are doubtful; see the notes after them.", "structure": {"cell": {"a": 9.233, "b": 13.681, "c": 4.722}, "sites": [["Ba", "2a", 0, 0, 0], ["Ba", "4g", 0.159, 0.3078, 0], ["Ba", "4h", 0.169, 0.5857, 0.5], ["Rh", "2c", 0, 0.5, 0], ["Au", "4h", 0.0465, 0.8278, 0.5]], "relaxed_in": "r²SCAN", "starting_structure": "a guess, made by putting other elements into another crystal's structure, and relaxing or resizing it with learned potentials"}, "values": {"sites": {"Ba1": {"Vzz_1e21_V_per_m2": 11.3, "asymmetry": 0.32, "isotope": "137Ba", "quadrupole_coupling_size_MHz": 64.4, "highest_NQR_line_MHz": 32.7}, "Ba2": {"Vzz_1e21_V_per_m2": 4.74, "asymmetry": 0.29, "isotope": "137Ba", "quadrupole_coupling_size_MHz": 27.0, "highest_NQR_line_MHz": 13.7}, "Ba3": {"Vzz_1e21_V_per_m2": 3.5, "asymmetry": 0.03, "isotope": "137Ba", "quadrupole_coupling_size_MHz": 20.0, "highest_NQR_line_MHz": 9.99}, "Rh": {"Vzz_1e21_V_per_m2": -6.25, "asymmetry": 0.0}, "Au": {"Vzz_1e21_V_per_m2": -11.0, "asymmetry": 0.38, "Vzz_axis": "at 79° to its shortest bond (to Ba)", "isotope": "197Au", "quadrupole_coupling_size_MHz": 145, "highest_NQR_line_MHz": 74.3}}}, "ground_state": {"method": "r²SCAN", "program": "dft", "energy_above_hull_meV_per_atom": 0, "magnetic_order": "none"}, "notes_on_the_results": {"notes": ["By Löwdin's projections in the DFT code, Au's d orbitals hold 9.73 electrons, and dxy + dx²−y² − (dxz + dyz)/2 − dz² is −0.01, with z along the axis of Vzz. These counts move charge from anions to cations, so they compare only between sites with like neighbours, and to about 0.03 electron. A positive imbalance makes Vzz more positive, but uneven p orbitals, which aren't counted, often outweigh it.", "The gradient at Au is less sure than the known error says. Those of linear gold(I) were 11 to 38% too small, and those of square-planar gold(III) up to 1.9 mm/s off, most of all where the measured one is near zero.", "At Ba1, Ba2, Ba3 and Rh, a coarser mesh of k-points may change the gradient by up to a quarter, or by 0.04 × 10²¹ V/m² where it is small."]}, "run_times": {"this_property": ["r²SCAN single point with electric field gradients (16 atoms, 336 k-points): 3.3 min on 4 vCPUs (Intel Xeon).", "r²SCAN single point with electric field gradients on a coarser k-mesh as a check (16 atoms, 162 k-points): 4.1 min on 4 vCPUs (Intel Xeon).", "r²SCAN single point (16 atoms, 162 k-points): 31 s on 16 vCPUs (AMD EPYC).", "Together these used 38 vCPU-minutes."]}}